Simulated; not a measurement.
{"formula": "Dy2Mn3Si5", "space_group": "P4/mnc", "property": "Bader charges", "method": {"name": "r²SCAN, with Bader's analysis of the density", "program": "our DFT code", "known_error": "In our tests on ten compounds of lanthanides with 4f in the core, our DFT code's charge on the lanthanide was 0.03 to 0.08 e higher than VASP's, and no other element's differed by more."}, "notes": ["Sites are numbered by element in the order of the structure's list, and are given only where an element's atoms differ by 0.05 e or more.", "A Bader charge is not an oxidation state: in a salt it's usually smaller, and in an alloy it also counts how the atoms share the space.", "Our own script averages the atoms' charges, and gives any maximum of the density on a bond between two like atoms of a non-metal or metalloid to those atoms.", "Electrons between the atoms, as in an electride, count as an atom's unless the density has a maximum there.", "The remaining notes are on the crystal's structure and ground state.", "Dy is calculated as trivalent, with its 4f electrons held in the core, so their moment and levels are left out. Its PAW file is pslibrary's, regenerated with an added f projector that was set by agreement with VASP.", "r²SCAN can give a metal moments that are too large, or that the real one lacks, and can choose the wrong order."], "caution": "The crystal's structure or ground state is in some doubt; see the notes after the results.", "values": {"mean_charges_e": {"Dy": 1.5, "Mn": 0.13, "Si": -0.68}, "charges_of_unlike_sites_e": {"Mn1": 0.09, "Mn2": 0.16, "Si1": -0.87, "Si2": -0.61, "Si3": -0.66}, "mean_basin_volumes_Å3": {"Dy": 15.5, "Mn": 12.3, "Si": 17.3}}, "structure": {"cell": {"a": 10.608, "c": 5.49}, "sites": [["Dy", "8h", 0.0742, 0.2402, 0], ["Mn", "4d", 0, 0.5, 0.25], ["Mn", "8h", 0.3612, 0.6178, 0], ["Si", "4e", 0, 0, 0.227], ["Si", "8g", 0.1753, 0.6753, 0.25], ["Si", "8h", 0.1823, 0.4795, 0]], "relaxed_in": "r²SCAN", "starting_structure": "a calculated one from the Materials Project"}, "ground_state": {"method": "r²SCAN", "program": "our DFT code", "energy_above_hull_meV_per_atom": 0, "magnetic_order_without_4f_moments": "ferrimagnetic", "kind_of_order_is_decided_in_this_method": false}, "notes_on_the_results": {"notes": ["The remaining notes are on the crystal's structure and ground state.", "Learned potentials relaxed some other structures of this formula and put them higher, and DFT didn't calculate them, so one may still be lower.", "The magnetic order is undecided, since the lowest states are too close to rank with confidence.", "In its magnetic order, a distortion shifts atoms by up to 0.07 Å, which is averaged out in the structure that is given."]}, "run_times": {"this_property": ["Our DFT code, r²SCAN single point with Bader charges (40 atoms, 192 k-points, spin-polarised): 3.5 min on 16 vCPUs (AMD EPYC)."]}}